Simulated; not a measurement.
{"molecule": "Ni(C2H4)(CO)2", "what": "How dicarbonyl(ethylene)nickel ionises, takes up an electron and breaks into ions, in the gas", "formula": "C4H4NiO2", "ligands": {"C2H4": "ethylene", "CO": "carbonyl"}, "about": "Each species is calculated as one molecule in vacuum, in its lowest form found. Molecules are chosen to fill series, and some have never been made.", "series": ["The ions of M(C2H4)(CO)2, in the gas", "The ions of Ni(CO)2L (L neutral), in the gas", "The ions of Ni(C2H4)(CO)ₙ, in the gas", "Ions by the loss of C2H4 from M(C2H4)(CO)2, in the gas", "Ions by the loss of L from Ni(CO)2L (L neutral), in the gas", "Ions by the loss of C2H4 from Ni(C2H4)(CO)ₙ, in the gas", "Ions by the loss of CO from M(C2H4)(CO)2, in the gas", "Ions by the loss of CO from Ni(CO)2L (L neutral), in the gas", "Ions by the loss of CO from Ni(C2H4)(CO)ₙ, in the gas"], "method": {"program": "PySCF 2.15.1, with density fitting. Our own code converges most of its orbitals, by direct minimisation, moves the atoms, and does some of its sums in a faster order.", "structures": "Relaxed in ωB97X-D3(BJ) and def2-TZVP (def2-SVP on C and H past 12 atoms), with core potentials beyond Kr, and with diffuse s and p functions for an anion. Differences of its forces gave the harmonic vibrations. Hirshfeld's charges and spins rest on spherical, spin-restricted Hartree–Fock atoms in their ground configurations, with fractional fillings.", "search": "A neutral's shapes, conformers and spins were searched with the learned potential OrbMol-v2, and then with DFT. Each ion was relaxed in its likely spins, first in def2-SVP, from the neutral's structure, from forms that the potential proposed and, with up to 8 atoms, from stretched and bent ones. It's the lowest form that any start reached, even if its bonds changed. Other isomers weren't searched for, and may lie lower.", "energies": "Differences of single points on those structures, with all electrons and scalar relativity (X2C), in x2c-TZVPPall with diffuse s, p and d functions (on H, x2c-TZVPall with a diffuse s). Each electronic state is the lowest found in ωB97X-D3(BJ), and the other methods start from it. Open shells are unrestricted, and so is a singlet where that was found to lower it. The main method is ωB97M-V, whose VV10 term is added after convergence, and B2GP-PLYP is a double hybrid. Each species has the spin that is lowest in ωB97M-V, unless all three other functionals put another lower. PBE0, and r²SCAN more so, tend to spread a hole or an extra electron too widely, which makes such ions too stable. An anion counts only if it holds its electron, in ωB97M-V and at its own structure, since the energy of one that doesn't depends on the basis.", "CCSD(T)": "On BHandHLYP's determinant of the same state, in x2c-QZVPPall with diffuse s to f functions (on H, x2c-TZVPPall with diffuse s and p). The empty orbitals are cut to the natural ones with fillings over about 10⁻⁴, and MP2 adds the rest. The valence is correlated, with the outer core of groups 1 to 12 and the filled d shell of groups 13 and 14. It isn't extrapolated to a complete basis.", "shared_terms": "Every method's value includes the same spin–orbit shift, from two-component X2C with Boettger's screening, in a split-valence basis, with 30% exact and 70% non-collinear Slater exchange, whose spin part is scaled where a transition metal's spin would otherwise change. In tests that scaling itself lowered a state by up to 0.14 eV (2% of an ionisation energy), and which states had it isn't recorded. The shift can also miss much of a degenerate level's lowering, which matters most in small radicals of heavy metals. Adiabatic values and thresholds are for 0 K, with the same unscaled zero-point energies. Vertical ones have none. An affinity is positive where the anion lies below the neutral.", "neutrals_whose_search_was_refined_in_PBE0-D3(BJ)_in_dft": ["Ni(C2H4)(CO)2", "Ni(CO)2", "C2H4", "CO"]}, "checks_against_measurements": ["On 24 measured vertical ionisation energies of transition metals' compounds (d⁰ and d¹⁰ halides and oxides, metallocenes and two carbonyls), ωB97M-V is off by a mean of 0.22 eV (2.3%), which passes the limit of 5% that was set beforehand, as do its trends. It had no case like this one, so this counts as unchecked.", "On 23 measured adiabatic ionisation energies of transition metals' compounds (small oxides, carbonyls, Cp compounds and three monofluorides), ωB97M-V is off by a mean of 0.22 eV (2.9%), which passes the limit of 5% that was set beforehand, as do its trends. It had no case like this one, so this counts as unchecked.", "On 36 measured adiabatic electron affinities of transition metals' compounds (mostly oxides and carbonyls, with only two halides), ωB97M-V is off by a mean of 0.20 eV (9.8%), which passes the limit of 12% that was set beforehand, as do its trends. It had no case like this one, so this counts as unchecked.", "On 14 measured vertical detachment energies (two thirds of them of metal halides' closed-shell anions), ωB97M-V is off by a mean of 0.13 eV (2.7%), but that is too few to judge. It gave no value for 1 more. Its mean signed error is -2.0%, and its largest is 0.22 eV. Its differences between related molecules are 17% off, and 5 of the 5 that are clearly not zero have the right sign. The other methods' mean errors are PBE0-D3(BJ) 11.1% on 14, r²SCAN-D4 15.0% on 14, B2GP-PLYP-D3(BJ) 5.4% on 14, CCSD(T) 1.2% on 14.", "On 16 measured thresholds of dissociative ionisation (of halomethanes, three hydrides and three carbonyls), ωB97M-V is off by a mean of 0.25 eV (2.1%), which passes the limit of 3% that was set beforehand, as do its trends. It had no case like this one, so this counts as unchecked.", "Vertical affinities and the other thresholds have no check of their own."], "check_of_the_search": "120 of these molecules, of up to 25 atoms, were drawn at random and calculated again from other starts, with twice the search. Of 63 main-group ones, 59 kept their ionisation energies and adiabatic affinity within 0.05 eV (about 0.5% of an ionisation energy), and in 1 a value changed by over 0.2 eV or only one search found the ion. Of 57 with a transition metal, 54 kept their ionisation energies and adiabatic affinity within 0.05 eV (about 0.5% of an ionisation energy), and in none a value changed by over 0.2 eV or only one search found the ion.", "check_in_a_second_code": "Psi4 1.11 repeated ωB97M-V's single points for 56 small molecules drawn at random, from its own first guess and with no search for the electronic state. Of 99 adiabatic ionisation energies and affinities, 88 agree within 0.02 eV (about 0.2% of an ionisation energy, or 1% of an affinity), and 9 differ by over 0.1 eV. In 8 of those Psi4's total energies are the higher, as they would be if it stopped in a higher state. The median difference is 0.3 meV. ", "doubts": ["Some of these results are doubtful; see the notes after them."], "ionisation": {"vertical_ionisation_energy": {"eV": {"ωB97M-V": 7.89, "PBE0-D3(BJ)": 7.99, "r²SCAN-D4": 8.51, "B2GP-PLYP-D3(BJ)": 9.49, "CCSD(T)": 8.4}, "agreement": "They agree on its sign, and span 1.60 eV (20% of ωB97M-V's).", "of_which_eV": {"spin–orbit": -0.01}}, "adiabatic_ionisation_energy": {"eV": {"ωB97M-V": 7.36, "PBE0-D3(BJ)": 7.62, "r²SCAN-D4": 8.36, "B2GP-PLYP-D3(BJ)": 9.17, "CCSD(T)": 8.01}, "agreement": "They agree on its sign, and span 1.81 eV (25% of ωB97M-V's).", "of_which_eV": {"zero-point": -0.05, "spin–orbit": 0.0}}, "the_ion's_relaxation_from_the_neutral's_structure_in_ωB97M-V_eV": -0.48, "the_orbital_that_is_emptied_in_ωB97M-V": {"percent_on": {"Ni 3d": 90, "Ni 4s": 7}, "rms_radius_Å": 0.8, "without_that_electron_it_is_a": "doublet"}}, "attachment": {"vertical_electron_affinity": {"eV": {"ωB97M-V": 0.0, "PBE0-D3(BJ)": 0.22, "r²SCAN-D4": 0.32, "B2GP-PLYP-D3(BJ)": -0.05, "CCSD(T)": 0.03}, "agreement": "They leave its sign open, as one is within 0.05 eV of zero, and span 0.37 eV.", "of_which_eV": {"spin–orbit": 0.0}}, "adiabatic_electron_affinity": {"eV": {"ωB97M-V": 0.16, "PBE0-D3(BJ)": 0.41, "r²SCAN-D4": 0.56, "B2GP-PLYP-D3(BJ)": 0.12, "CCSD(T)": 0.24}, "agreement": "They agree on its sign, and span 0.44 eV (275% of ωB97M-V's).", "of_which_eV": {"zero-point": 0.05, "spin–orbit": 0.0}}, "anion's_vertical_detachment_energy": {"eV": {"ωB97M-V": 0.33, "PBE0-D3(BJ)": 0.54, "r²SCAN-D4": 0.64, "B2GP-PLYP-D3(BJ)": 0.22, "CCSD(T)": 0.32}, "agreement": "They agree on its sign, and span 0.42 eV (127% of ωB97M-V's).", "of_which_eV": {"spin–orbit": 0.0}}, "the_ion's_relaxation_from_the_neutral's_structure_in_ωB97M-V_eV": -0.11, "the_extra_electron's_orbital_in_the_relaxed_anion_in_ωB97M-V": {"percent_on": {"C 2p": 62, "O 2p": 19, "Ni 3d": 5, "beyond the free atoms' filled and partly filled shells": 14}, "rms_radius_Å": 2.2, "without_that_electron_it_is_a": "singlet"}}, "breaking": {"a_threshold_is": "The least energy that an electron has to bring, for two parts at rest in their lowest forms. An ion can appear later than that, since no barrier or rate of breaking is calculated, and attachment happens only at the molecule's resonances, which aren't calculated either. A negative threshold means that the step gives out energy. To break a bond into neutrals or an ion pair, an electron usually has to excite the molecule first, which can take several eV more than the energy given. Only the breaks that are listed were calculated, and another, such as one within a ligand or the loss of H2 or HX, may need less.", "breaks": [{"parts": [{"species": "Ni(CO)2", "name": "dicarbonylnickel", "spins": {"Ni(CO)2": "singlet", "Ni(CO)2⁺": "doublet", "Ni(CO)2⁻": "doublet"}, "in_ωB97M-V_eV": {"adiabatic ionisation energy": 7.22, "adiabatic electron affinity": 0.46}}, {"species": "C2H4", "name": "ethylene", "spins": {"C2H4": "singlet", "C2H4⁺": "doublet"}, "in_ωB97M-V_eV": {"adiabatic ionisation energy": 10.23}, "notes": ["No form of C2H4⁻ was found that holds its electron and lies less than 1 eV above C2H4, in ωB97X-D3(BJ) and without zero-point energy."]}], "thresholds": [{"bond dissociation energy at 0 K": "Ni(C2H4)(CO)2 → Ni(CO)2 + C2H4", "eV": {"ωB97M-V": 1.36, "PBE0-D3(BJ)": 1.46, "r²SCAN-D4": 1.65, "B2GP-PLYP-D3(BJ)": 1.56, "CCSD(T)": 1.5}, "agreement": "They agree on its sign, and span 0.29 eV (21% of ωB97M-V's).", "of_which_eV": {"zero-point": -0.1, "spin–orbit": 0.0}}, {"dissociative ionisation": "e⁻ + Ni(C2H4)(CO)2 → Ni(CO)2⁺ + C2H4 + 2 e⁻", "eV": {"ωB97M-V": 8.58, "PBE0-D3(BJ)": 8.96, "r²SCAN-D4": 9.95, "B2GP-PLYP-D3(BJ)": 10.55, "CCSD(T)": 9.36}, "agreement": "They agree on its sign, and span 1.97 eV (23% of ωB97M-V's).", "of_which_eV": {"zero-point": -0.09, "spin–orbit": -0.01}, "dissociation_energy_of_Ni(C2H4)(CO)2⁺_into_these_in_ωB97M-V_eV": 1.22}, {"dissociative ionisation": "e⁻ + Ni(C2H4)(CO)2 → Ni(CO)2 + C2H4⁺ + 2 e⁻", "eV": {"ωB97M-V": 11.6, "PBE0-D3(BJ)": 11.67, "r²SCAN-D4": 11.81, "B2GP-PLYP-D3(BJ)": 11.84, "CCSD(T)": 11.96}, "agreement": "They agree on its sign, and span 0.36 eV (3% of ωB97M-V's).", "of_which_eV": {"zero-point": -0.16, "spin–orbit": 0.0}, "dissociation_energy_of_Ni(C2H4)(CO)2⁺_into_these_in_ωB97M-V_eV": 4.24}, {"dissociative attachment": "e⁻ + Ni(C2H4)(CO)2 → Ni(CO)2⁻ + C2H4", "eV": {"ωB97M-V": 0.9, "PBE0-D3(BJ)": 0.79, "r²SCAN-D4": 0.87, "B2GP-PLYP-D3(BJ)": 2.86, "CCSD(T)": 1.11}, "agreement": "They agree on its sign, and span 2.07 eV (230% of ωB97M-V's).", "of_which_eV": {"zero-point": -0.12, "spin–orbit": 0.0}, "dissociation_energy_of_Ni(C2H4)(CO)2⁻_into_these_in_ωB97M-V_eV": 1.06}, {"ion pair": "e⁻ + Ni(C2H4)(CO)2 → Ni(CO)2⁻ + C2H4⁺ + e⁻", "eV": {"ωB97M-V": 11.13, "PBE0-D3(BJ)": 11.0, "r²SCAN-D4": 11.03, "B2GP-PLYP-D3(BJ)": 13.13, "CCSD(T)": 11.58}, "agreement": "They agree on its sign, and span 2.13 eV (19% of ωB97M-V's).", "of_which_eV": {"zero-point": -0.18, "spin–orbit": 0.0}}]}, {"parts": [{"species": "Ni(C2H4)(CO)", "name": "carbonyl(ethylene)nickel", "spins": {"Ni(C2H4)(CO)": "singlet", "Ni(C2H4)(CO)⁺": "doublet", "Ni(C2H4)(CO)⁻": "doublet"}, "in_ωB97M-V_eV": {"adiabatic ionisation energy": 6.74, "adiabatic electron affinity": 0.36}}, {"species": "CO", "name": "carbon monoxide", "spins": {"CO": "singlet", "CO⁺": "doublet"}, "in_ωB97M-V_eV": {"adiabatic ionisation energy": 14.21}, "notes": ["No form of CO⁻ was found that holds its electron and lies less than 1 eV above CO, in ωB97X-D3(BJ) and without zero-point energy."]}], "thresholds": [{"bond dissociation energy at 0 K": "Ni(C2H4)(CO)2 → Ni(C2H4)(CO) + CO", "eV": {"ωB97M-V": 1.49, "PBE0-D3(BJ)": 1.68, "r²SCAN-D4": 1.93, "B2GP-PLYP-D3(BJ)": 1.84, "CCSD(T)": 1.64}, "agreement": "They agree on its sign, and span 0.44 eV (30% of ωB97M-V's).", "of_which_eV": {"zero-point": -0.11, "spin–orbit": 0.0}}, {"dissociative ionisation": "e⁻ + Ni(C2H4)(CO)2 → Ni(C2H4)(CO)⁺ + CO + 2 e⁻", "eV": {"ωB97M-V": 8.23, "PBE0-D3(BJ)": 8.65, "r²SCAN-D4": 9.65, "B2GP-PLYP-D3(BJ)": 10.25, "CCSD(T)": 9.03}, "agreement": "They agree on its sign, and span 2.02 eV (25% of ωB97M-V's).", "of_which_eV": {"zero-point": -0.1, "spin–orbit": -0.02}, "dissociation_energy_of_Ni(C2H4)(CO)2⁺_into_these_in_ωB97M-V_eV": 0.87}, {"dissociative ionisation": "e⁻ + Ni(C2H4)(CO)2 → Ni(C2H4)(CO) + CO⁺ + 2 e⁻", "eV": {"ωB97M-V": 15.7, "PBE0-D3(BJ)": 15.66, "r²SCAN-D4": 15.76, "B2GP-PLYP-D3(BJ)": 15.86, "CCSD(T)": 15.64}, "agreement": "They agree on its sign, and span 0.22 eV (1% of ωB97M-V's).", "of_which_eV": {"zero-point": -0.1, "spin–orbit": 0.0}, "dissociation_energy_of_Ni(C2H4)(CO)2⁺_into_these_in_ωB97M-V_eV": 8.34}, {"dissociative attachment": "e⁻ + Ni(C2H4)(CO)2 → Ni(C2H4)(CO)⁻ + CO", "eV": {"ωB97M-V": 1.12, "PBE0-D3(BJ)": 1.19, "r²SCAN-D4": 1.33, "B2GP-PLYP-D3(BJ)": 3.06, "CCSD(T)": 1.32}, "agreement": "They agree on its sign, and span 1.94 eV (173% of ωB97M-V's).", "of_which_eV": {"zero-point": -0.19, "spin–orbit": 0.0}, "dissociation_energy_of_Ni(C2H4)(CO)2⁻_into_these_in_ωB97M-V_eV": 1.29}, {"ion pair": "e⁻ + Ni(C2H4)(CO)2 → Ni(C2H4)(CO)⁻ + CO⁺ + e⁻", "eV": {"ωB97M-V": 15.34, "PBE0-D3(BJ)": 15.16, "r²SCAN-D4": 15.17, "B2GP-PLYP-D3(BJ)": 17.09, "CCSD(T)": 15.32}, "agreement": "They agree on its sign, and span 1.93 eV (13% of ωB97M-V's).", "of_which_eV": {"zero-point": -0.18, "spin–orbit": 0.0}}]}], "notes": ["In ωB97M-V the lowest dissociative ionisation here is e⁻ + Ni(C2H4)(CO)2 → Ni(C2H4)(CO)⁺ + CO + 2 e⁻, at 8.23 eV. It's the lowest in the other methods too.", "In ωB97M-V the lowest dissociative attachment here is e⁻ + Ni(C2H4)(CO)2 → Ni(CO)2⁻ + C2H4, at 0.90 eV. It's the lowest in the other methods too."]}, "structures": [{"species": "Ni(C2H4)(CO)2", "spin": "singlet", "in_ωB97X-D3(BJ)": {"parts": [{"part": "Ni", "count": 1, "Hirshfeld_charge_e": 0.03}, {"part": "C2H4", "count": 1, "distances_Å": {"Ni–C": [2.01, 2.01]}, "Hirshfeld_charge_e": -0.03}, {"part": "CO", "count": 2, "distances_Å": {"Ni–C": 1.792}, "Hirshfeld_charge_e": 0.0}], "angles_degrees": {"C–Ni–C": [115], "C–Ni–C2H4": [122, 123]}, "zero_point_energy_eV": 1.915, "atoms_Å": "Ni 0.000 0.000 0.000; C 1.459 -0.844 1.095; C 1.620 -1.164 -0.248; H 2.058 -0.063 1.554; H 1.020 -1.557 1.785; H 2.346 -0.638 -0.860; H 1.309 -2.132 -0.628; C -0.958 0.861 1.245; O -1.564 1.406 2.036; C -0.615 0.162 -1.675; O -1.006 0.264 -2.736"}}, {"species": "Ni(C2H4)(CO)2⁺", "spin": "doublet", "⟨S²⟩_in_ωB97M-V": 0.76, "starts_relaxed": {"by the learned potential": 22, "by DFT": 3}, "in_ωB97X-D3(BJ)": {"parts": [{"part": "Ni", "count": 1, "Hirshfeld_charge_e": 0.26, "Hirshfeld_spin": 0.93}, {"part": "C2H4", "count": 1, "distances_Å": {"Ni–C": [2.241, 2.245]}, "Hirshfeld_charge_e": 0.31, "Hirshfeld_spin": 0.02}, {"part": "CO", "count": 2, "distances_Å": {"Ni–C": 1.955}, "Hirshfeld_charge_e": 0.21, "Hirshfeld_spin": 0.03}], "angles_degrees": {"C–Ni–C": [102], "C–Ni–C2H4": [113, 145]}, "zero_point_energy_eV": 1.862, "atoms_Å": "Ni 0.000 0.000 0.000; C 1.349 -1.303 1.234; C 2.123 -0.397 0.599; H 0.999 -1.140 2.249; H 1.156 -2.282 0.800; H 2.425 0.529 1.080; H 2.576 -0.620 -0.364; C -0.841 1.378 1.103; O -1.305 2.161 1.753; C -1.156 -0.021 -1.567; O -1.819 -0.028 -2.467"}}, {"species": "Ni(C2H4)(CO)2⁻", "spin": "doublet", "⟨S²⟩_in_ωB97M-V": 0.77, "starts_relaxed": {"by the learned potential": 22, "by DFT": 2}, "in_ωB97X-D3(BJ)": {"parts": [{"part": "Ni", "count": 1, "Hirshfeld_charge_e": -0.15, "Hirshfeld_spin": 0.18}, {"part": "C2H4", "count": 1, "distances_Å": {"Ni–C": [1.998, 1.998]}, "Hirshfeld_charge_e": -0.26, "Hirshfeld_spin": 0.12}, {"part": "CO", "count": 2, "distances_Å": {"Ni–C": 1.767}, "Hirshfeld_charge_e": -0.29, "Hirshfeld_spin": 0.35}], "angles_degrees": {"C–Ni–C": [116], "C–Ni–C2H4": [122]}, "zero_point_energy_eV": 1.86, "atoms_Å": "Ni 0.000 0.000 0.000; C 0.495 1.934 0.066; C 0.789 1.391 -1.197; H -0.388 2.554 0.201; H 1.291 2.113 0.783; H 1.814 1.140 -1.458; H 0.140 1.595 -2.044; C -0.435 -1.275 -1.142; O -0.642 -2.130 -1.908; C -0.206 -0.398 1.709; O -0.407 -0.617 2.836"}}], "notes_on_the_results": {"doubts": ["ωB97M-V is 0.81 eV from CCSD(T) for e⁻ + Ni(C2H4)(CO)2 → Ni(C2H4)(CO)⁺ + CO + 2 e⁻ (and over 0.35 eV for the vertical ionisation energy, the adiabatic ionisation energy and 3 more thresholds), so the main value is unsure.", "CCSD(T) is unsure, since its triples move it by 1.34 eV for e⁻ + Ni(C2H4)(CO)2 → Ni(CO)2⁺ + C2H4 + 2 e⁻ (and over 0.6 eV for the vertical ionisation energy, the adiabatic ionisation energy and 1 more threshold).", "The double hybrid lies 2.00 eV outside the other functionals' range for e⁻ + Ni(C2H4)(CO)2 → Ni(CO)2⁻ + C2H4⁺ + e⁻ (and over 0.6 eV for the adiabatic ionisation energy, the vertical ionisation energy and 3 more thresholds). Either side may be wrong, as where one determinant describes a species badly.", "In the reference determinant of CCSD(T), Ni(CO)2⁻ is a mixture of spins (⟨S²⟩ is 1.10, against 0.75 for a pure doublet), which makes CCSD(T) and B2GP-PLYP-D3(BJ) less sure.", "In the reference determinant of CCSD(T), Ni(C2H4)(CO)⁻ is a mixture of spins (⟨S²⟩ is 1.06, against 0.75 for a pure doublet), which makes CCSD(T) and B2GP-PLYP-D3(BJ) less sure."]}, "run_times": ["ωB97X-D3(BJ) relaxations of a neutral species, with its vibrations, and its single points in four functionals and with spin–orbit coupling, and its ions at that structure, its Hartree–Fock orbitals and its dipole in small fields, in PySCF (11 atoms): 1,019 s on 8 vCPUs (AMD EPYC).", "CCSD(T) in a quadruple-zeta basis, in PySCF, 6 runs (11 atoms): 672 to 5,248 s each on 32 vCPUs (AMD EPYC, Intel Xeon).", "search over the ions' shapes, conformers and spins, with the learned potential OrbMol-v2, 4 runs (5 to 11 atoms): 16 to 45 s each on 4 vCPUs (AMD EPYC).", "ωB97X-D3(BJ) relaxations of a cation, with its vibrations, and its single points in four functionals and with spin–orbit coupling, in PySCF (11 atoms): 912 s on 8 vCPUs (Intel Xeon).", "ωB97X-D3(BJ) relaxations of an anion, with its vibrations, and its single points in four functionals and with spin–orbit coupling, in PySCF (11 atoms): 1,840 s on 8 vCPUs (AMD EPYC).", "ωB97X-D3(BJ) relaxations of a neutral species, with its vibrations, and its single points in four functionals and with spin–orbit coupling, and its ions at that structure, its Hartree–Fock orbitals and its dipole in small fields, in PySCF, 4 runs (2 to 9 atoms): 21 to 971 s each on 4 vCPUs (AMD EPYC).", "CCSD(T) in a quadruple-zeta basis, in PySCF, 12 runs (5 to 9 atoms): 167 to 2,166 s each on 16 vCPUs (AMD EPYC, Intel Xeon).", "ωB97X-D3(BJ) relaxations of a cation, with its vibrations, and its single points in four functionals and with spin–orbit coupling, in PySCF, 4 runs (2 to 9 atoms): 26 to 1,011 s each on 4 vCPUs (AMD EPYC).", "ωB97X-D3(BJ) relaxations of an anion, with its vibrations, and its single points in four functionals and with spin–orbit coupling, in PySCF, 2 runs (5 to 9 atoms): 874 to 987 s each on 4 vCPUs (AMD EPYC).", "CCSD(T) in a quadruple-zeta basis, in PySCF, 4 runs (2 to 6 atoms): 7 to 25 s each on 4 vCPUs (AMD EPYC).", "ωB97X-D3(BJ) relaxations of an anion, in PySCF, 2 runs (2 to 6 atoms): 14 to 246 s each on 4 vCPUs (AMD EPYC, Intel Xeon).", "search over shapes, conformers and spins, with the learned potential OrbMol-v2 (9 atoms): 24 s on 4 vCPUs (AMD EPYC)."]}